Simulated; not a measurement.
{"formula": "YFe2Si2", "space_group": "I4/mmm", "property": "relaxed structure and formation energy", "method": {"name": "r²SCAN", "program": "dft", "known_error": "On magnetic metals in our tests, it missed measured formation enthalpies by 0.08 eV per atom and volumes by 2% on average."}, "notes": ["A learned potential took the relaxation's first steps, and DFT finished it. No distortion of lower symmetry was looked for, except any that an order of spins or orbitals brings, so the crystal may be unstable against one.", "The hull is built from a list of measured and predicted phases of these elements, in the same method. Most of those were relaxed by a learned potential and then loosely by DFT, which in a few left the potential's cell as it was.", "In our tests the cohesive energies of 22 transition metals missed by 0.4 eV per atom on average, and a compound carries its elements' errors in proportion.", "The states at the Fermi level are averaged over about 0.1 eV.", "The formation energy is relative to hcp Y (ferromagnetic in r²SCAN, unlike the real metal; the moments lower it by about 40 meV per atom), ferromagnetic bcc Fe and diamond Si.", "r²SCAN puts the magnetic metals Cr, Fe and Co too low in energy beside many of their compounds, so one that has been made can seem unstable, most of all where that element is among its competing phases. In our tests, the formation energies of CoSb, Co₂P, Zr₂Co, HfCo₂, FeGe, FeSi and Cr₃Si lay about 0.1 to 0.2 eV per atom above measured ones, but those of Pt's alloys with Cr or Fe (CrPt₃, FePt, FePt₃ and Fe₃Pt) lay about as far below.", "r²SCAN can give a metal moments that are too large, or that the real one lacks, and can choose the wrong order."], "caution": "Some of these results are doubtful; see the notes after them.", "values": {"formation_energy_eV_per_atom": -0.578, "energy_above_hull_meV_per_atom": 0, "cohesive_energy_eV_per_atom": 5.14, "band_gap_eV": 0.0, "states_at_fermi_level_per_eV_per_atom": 0.27, "unenhanced_sommerfeld_coefficient_mJ_per_K2_per_mol_of_atoms": 0.63, "density_g_per_cm3": 5.47, "volume_Å3_per_atom": 15.6, "magnetic_order": "ferromagnetic", "kind_of_order_is_decided_in_this_method": true, "net_moment_μB_per_formula_unit": 5.02, "dimensions_of_bonding": 3, "is_polar": false, "nearest_neighbours_Å": {"Si–Si": 2.39, "Fe–Si": 2.4, "Y–Si": 2.98}, "neighbours": {"Y": "8 Si at 2.98 Å and 8 Fe at 3.25 Å", "Fe": "4 Si at 2.40 Å, 4 Fe at 2.73 Å and 4 Y at 3.25 Å", "Si": "1 Si at 2.39 Å, 4 Fe at 2.40 Å and 4 Y at 2.98 Å"}, "shortest_distances_of_other_pairs_Å": {"Y–Y": 3.86}, "lowest_mixture_of_other_formulas": [{"formula": "YFe3Si2", "space_group": "P6_3/mmc", "share_of_atoms": 0.6, "formation_energy_eV_per_atom": -0.491, "structure_is_from": "Alexandria"}, {"formula": "YFeSi2", "space_group": "P2_1/m", "share_of_atoms": 0.4, "formation_energy_eV_per_atom": -0.625, "structure_is_by_analogy": true}], "energy_above_that_mixture_meV_per_atom": -33}, "structure": {"cell": {"a": 3.863, "c": 10.456}, "sites": [["Y", "2a", 0, 0, 0], ["Fe", "4d", 0, 0.5, 0.25], ["Si", "4e", 0, 0, 0.3857]], "relaxed_in": "r²SCAN", "before_relaxation": {"source": "a calculated one from the Materials Project", "space_group": "I4/mmm", "cell": {"a": 3.951, "c": 9.436}, "sites": [["Y", "2a", 0, 0, 0], ["Fe", "4d", 0, 0.5, 0.25], ["Si", "4e", 0, 0, 0.3627]]}}, "notes_on_the_results": {"notes": ["Learned potentials relaxed some other structures of this formula and put them higher, and DFT didn't calculate them, so one may still be lower."]}, "run_times": {"relaxation_and_ground_state": ["r²SCAN single point, 26 runs: from 2 s (5 atoms, 576 k-points, light settings) to 2.5 min (10 atoms, 300 k-points, spin-polarised, light settings) on 4 vCPUs (AMD EPYC), summing to 10 min.", "r²SCAN single point, 5 runs (spin-polarised): from 8 s (10 atoms, 288 k-points, light settings) to 14 s (10 atoms, 588 k-points) on 16 vCPUs (AMD EPYC), summing to 54 s.", "r²SCAN relaxation, 3 runs (5 atoms, 512 k-points, spin-polarised): from 47 s (9 steps) to 91 s (6 steps) on 4 vCPUs (AMD EPYC), summing to 3.4 min.", "r²SCAN relaxation, 3 runs (10 atoms, 256 k-points, spin-polarised): from 17 s (6 steps) to 66 s (8 steps) on 16 vCPUs (AMD EPYC), summing to 2.1 min.", "r²SCAN single point with band energies (5 atoms, 1,125 k-points, bands at 284 k-points, spin-polarised): 26 s on 16 vCPUs (AMD EPYC).", "Together these used 1.8 vCPU-hours."]}}